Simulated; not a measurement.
{"formula": "MgCdTe2", "space_group": "I-42d", "property": "lattice thermal conductivity", "of": {"temperature_K": 600}, "method": {"name": "the phonons' Boltzmann equation with three-phonon, four-phonon and isotope scattering, and wave-like tunnelling between branches, on forces from r²SCAN+rVV10", "program": "The DFT code, phono3py 4.13 and FourPhonon 1.3, with our own scripts for the force constants", "known_error": "In our tests near 300 K, some in PBEsol, crystals that were too anharmonic for this method or had imaginary modes came out at 0.3 to 4 times the measured value."}, "notes": ["Mg and Cd are ordered here on sites with like surroundings, over which a real sample may mix them at random. The conductivity is the ordered model's. Scattering by disorder is left out, so the disordered alloy's may be several times lower, above all where it mixes unlike masses.", "Wavevectors q are in the reciprocal axes of the conventional cell.", "The values leave out spin–orbit coupling.", "The remaining notes are on the crystal's structure and ground state.", "The gap in r²SCAN+rVV10 is typically 20 to 30% too narrow, by our tests.", "With spin–orbit coupling a gap in r²SCAN+rVV10 is usually too narrow, so it needn't be nearer the real one than the gap without."], "caution": "Some of these results are doubtful; see the notes after them.", "structure": {"cell": {"a": 6.471, "c": 12.977}, "sites": [["Mg", "4a", 0, 0, 0], ["Cd", "4b", 0, 0, 0.5], ["Te", "8d", 0.2441, 0.25, 0.125]], "relaxed_in": "r²SCAN+rVV10", "starting_structure": "a calculated one from the Materials Project"}, "values": {"conductivity_W_per_m_K": null}, "ground_state": {"method": "r²SCAN+rVV10", "program": "dft", "energy_above_hull_meV_per_atom": 3, "magnetic_order": "none"}, "notes_on_the_results": {"notes": ["The conductivity isn't settled, since in displacements as large as thermal motion's at 600 K the cubic forces are 33.6% of the harmonic ones, and we trust force constants of the lattice at rest only up to 30%. Its phonons' widths are on average 4.0% of their frequencies. The fitted force constants give no imaginary phonon.", "The solution itself came to 1.92 W/(m K), as a mean over directions. That and the figures below may be far off, and count as no values. In our tests, crystals that were too anharmonic mostly came out at 0.4 to 0.9 times their measured conductivities, but CuI at 4 times. The force constants were fitted to the forces in 140 randomly displaced supercells, with Born charges found by perturbation theory with r²SCAN.", "By direction, the solution came to 1.91 W/(m K) in the plane of a and b, and 1.92 along c.", "The heat capacity is 1.21 MJ/(m³ K). In displacements as large as classical thermal motion's, the cubic forces are 34% of the harmonic ones. The strongest bonds set that figure, which says little of a loosely held atom. Over all the modes, most of which carry little heat, the phonons' widths are on average 4.0% of their frequencies, and would be 1.7% without four-phonon scattering. Four-phonon collisions make 34% of the scattering of those that carry the heat.", "Half of the heat is carried by phonons below 22 cm⁻¹, and nine tenths below 59, in a spectrum that reaches 273 and whose widest gap runs from 155 to 238. Half is carried by free paths of over 85 nm, in modes that hold 0.47% of the heat capacity. Half is carried by phonons that are faster than 1.7 km/s, and half by those that live longer than 45 ps. These medians follow whichever modes still carry the heat, so more scattering can raise them.", "By frequency, in steps of 10 cm⁻¹ from zero, the shares of the heat are 17, 30, 25, 10, 4, 4, 2 and 3%, with 5% above 80. By branch, counted from the lowest at each wavevector, the first 6 carry 29, 33, 20, 2, 2 and 2%, and the other 18 together 12%.", "These are the 8 modes with the largest shares of the heat on this mesh of 1,210 wavevectors, each with its number of equivalent wavevectors, its frequency, speed and lifetime, and their joint share: branch 2 at q = (1/11, 0, 0), ×4, 9 cm⁻¹, 1.8 km/s, 340 ps, 5.7%; branch 3 at q = (1/11, 0, 0), ×4, 15 cm⁻¹, 3.2 km/s, 100 ps, 5.4%; branch 1 at q = (1/11, 0, 0), ×4, 8 cm⁻¹, 1.8 km/s, 300 ps, 4.5%; branch 2 at q = (1/11, 0, 1/5), ×8, 14 cm⁻¹, 2.0 km/s, 110 ps, 3.8%; branch 3 at q = (1/11, 0, 1/5), ×8, 24 cm⁻¹, 3.3 km/s, 33 ps, 3.2%; branch 3 at q = (0, 0, 1/5), ×2, 17 cm⁻¹, 3.2 km/s, 110 ps, 3.1%; branch 3 at q = (1/11, 1/11, 0), ×4, 23 cm⁻¹, 3.4 km/s, 58 ps, 2.8%; branch 2 at q = (0, 0, 1/5), ×2, 10 cm⁻¹, 1.8 km/s, 270 ps, 2.5%. The modes nearest Γ also stand for the longer waves that the mesh misses, so their shares, and those of the lowest frequencies, depend on the mesh. The four-phonon rates are sampled at random, so the lifetime and share of a mode that is scattered mostly that way can be far off.", "It would be 59% higher without four-phonon scattering, 1% higher with one isotope of each element, and the same by relaxation times, which treat every collision as resisting the flow. Tunnelling between modes gives 5% of it, or 0.10 W/(m K), which is left out of the shares of the heat above. Tunnelling isn't calculated again for any figure in grains, with one isotope or without four-phonon scattering. Our own correction for the longest sound waves, which phono3py's mesh samples poorly, gives 15% of the conductivity. In grains of 100 nm, whose walls scatter every phonon, it is 1.07 W/(m K), or 56% as much.", "A separate calculation of its harmonic spectrum, by frozen waves, found no imaginary mode at its own wavevectors."]}, "run_times": {"this_property": ["Drawing of randomly displaced supercells: 1 s on 4 vCPUs (Intel Xeon).", "r²SCAN+rVV10 single point, 110 runs: from 6 s (24 atoms, 12 k-points) to 20 s (40 atoms, 12 k-points) on 16 vCPUs (AMD EPYC), summing to 22 min.", "r²SCAN+rVV10 single point, 34 runs: from 11 s (24 atoms, 6 k-points) to 24 s (24 atoms, 2×2×2 k-mesh) on 4 vCPUs (AMD EPYC), summing to 9.3 min.", "r²SCAN DFPT permittivity and Born charges with their ground state (8 atoms, 75 k-points, 75-point k-mesh for the density and further k-points of its own for the field's response): 31 s on 16 vCPUs (AMD EPYC).", "phono3py and FourPhonon, phonon Boltzmann transport with three-phonon scattering and randomly sampled four-phonon processes, after a fit of force constants to given forces (8 atoms, 1,210 three-phonon q-points): 2.6 min on 16 vCPUs (Intel Xeon).", "Together these used 7.4 vCPU-hours."]}}